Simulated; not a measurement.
{"formula": "SiC", "space_group": "F-43m", "property": "relaxed structure and ground state", "method": {"name": "vdW-DF3-opt2", "program": "VASP 6.6.1", "in_general": "The crystal is relaxed with density functional theory in VASP, a plane-wave PAW code, using vdW-DF3-opt2, a nonlocal van der Waals functional, with spin. DFT starts from a learned potential's guess (PET-MAD or PET-OMat) where that lies near the starting structure, and from the starting structure too where the guess goes far. A few collinear magnetic orders are tried wherever a moment survives, and the relaxation keeps the starting symmetry unless such an order lowers it. All this is at 0 K, for perfectly ordered crystals, without zero-point energy, spin–orbit coupling or a Hubbard U. VASP gives the energies, forces and stresses, and our own optimiser moves the atoms and the cell, with the stress corrected for the finite cutoff."}, "structure": {"cell": {"a": 4.369}, "sites": [["Si", "4a", 0, 0, 0], ["C", "4c", 0.25, 0.25, 0.25]], "relaxed_in": "vdW-DF3-opt2", "starting_structure": "a measured one from the Crystallography Open Database", "before_relaxation": {"space_group": "F-43m", "cell": {"a": 4.358}, "sites": [["Si", "4a", 0, 0, 0], ["C", "4c", 0.25, 0.25, 0.25]]}}, "values": {"volume_Å3_per_atom": 10.42, "density_g_per_cm3": 3.19, "formation_energy_eV_per_atom": -0.267, "band_gap_eV": 1.4, "least_direct_gap_eV": 4.57, "magnetic_order": "none"}, "measured": ["Measured at an unlisted temperature: a = 4.358 Å (Burdick and Owen, Journal of the American Chemical Society, 1918; COD 1011031). Cells that old were often given in kX units, and so may be 0.2% too short. The relaxed volume is 0.8% larger."], "notes_on_the_results": {"notes": ["Relaxed SiC: space group F-43m, 2 atoms in the primitive cell, 10.42 Å³ per atom, 3.19 g/cm³", "Neighbours: Si has 4 C at 1.89 Å [SiC₄ tetrahedron]. C has 4 Si at 1.89 Å. The shortest Si–Si distance is 3.09 Å.", "Formation energy: −0.267 eV per atom, from Si (space group Fd-3m) and graphite (space group P6_3/mmc).", "Magnetism: no moments survive from a start with parallel spins.", "Band gap (vdW-DF3-opt2): 1.40 eV, indirect, from Γ to X. The least direct gap is 4.57 eV, at X."]}, "run_times": {"this_calculation": ["VASP, vdW-DF3-opt2 single point, 2 runs (2 atoms): 7 s (6×6×6 k-mesh, spin-polarised, light settings) and 10 s (10×10×10 k-mesh) on 16 vCPUs.", "The learned potential PET-OMat, finite-difference Hessian to precondition DFT's relaxation (2 atoms): 13 s on 4 vCPUs (AMD EPYC).", "VASP, vdW-DF3-opt2 relaxation (2 atoms, 6×6×6 k-mesh, 3 steps): 11 s on 16 vCPUs (AMD EPYC).", "VASP, vdW-DF3-opt2 single point with band energies (2 atoms, 432 k-points, bands at 157 k-points): 20 s on 16 vCPUs (Intel Xeon).", "Together these used 14 vCPU-minutes."]}}